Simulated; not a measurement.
{"formula": "AgNbO3", "space_group": "Cmcm", "property": "relaxed structure and formation energy", "method": {"name": "r²SCAN", "program": "dft", "known_error": "On oxides and halides in our tests, it missed measured formation enthalpies by 0.07 eV per atom and volumes by 1% on average. Its competing phases and elements may have used one too. Put on one zero, their energies agreed within 0.13 meV per atom in nine of ten, but about one magnetic run in fifty ended in another state."}, "notes": ["A learned potential took the relaxation's first steps, and DFT finished it. No distortion of lower symmetry was looked for, except any that an order of spins or orbitals brings, so the crystal may be unstable against one.", "The hull is built from a list of measured and predicted phases of these elements, in the same method. Most of those were relaxed by a learned potential and then loosely by DFT, which in a few left the potential's cell as it was.", "In our tests the cohesive energies of 22 transition metals missed by 0.4 eV per atom on average, and a compound carries its elements' errors in proportion.", "A label such as Ag1 counts that element's sites, in the structure's order.", "The formation energy is relative to fcc Ag, bcc Nb and O₂ molecules.", "A real form can lie above another if it is made at high pressure or temperature. DFT can also misrank two forms, as r²SCAN puts rutile above anatase, and hcp Co above bcc.", "r²SCAN puts Cu's and Ag's filled d levels too high, so such a compound's gap is typically 0.8 to 1.5 eV too narrow, and can close."], "structure": {"cell": {"a": 7.806, "b": 7.87, "c": 7.886}, "sites": [["Ag", "4c", 0, 0.0041, 0.25], ["Ag", "4c", 0, 0.5061, 0.25], ["Nb", "8d", 0.25, 0.25, 0], ["O", "8e", 0.209, 0, 0], ["O", "8f", 0, 0.2889, 0.0343], ["O", "8g", 0.2154, 0.7436, 0.25]], "relaxed_in": "r²SCAN", "before_relaxation": {"source": "a calculated one from the Materials Project", "space_group": "Cmcm", "cell": {"a": 7.939, "b": 7.995, "c": 8.012}, "sites": [["Ag", "4c", 0, 0.0035, 0.25], ["Ag", "4c", 0, 0.5044, 0.25], ["Nb", "8d", 0.25, 0.25, 0], ["O", "8e", 0.2061, 0, 0], ["O", "8f", 0, 0.2919, 0.0307], ["O", "8g", 0.2191, 0.7419, 0.25]]}}, "values": {"formation_energy_eV_per_atom": -2.07, "energy_above_hull_meV_per_atom": 25, "cohesive_energy_eV_per_atom": 5.63, "band_gap_eV": 1.41, "gap_is_direct": true, "least_direct_gap_eV": 1.41, "density_g_per_cm3": 6.82, "volume_Å3_per_atom": 12.11, "magnetic_order": "none", "dimensions_of_bonding": 3, "is_polar": false, "nearest_neighbours_Å": {"Nb–O": 1.99, "Ag–O": 2.41}, "neighbours": {"Ag1": "10 O at 2.56 to 2.91 Å [2 more O at 3.22 Å]", "Ag2": "12 O at 2.41 to 3.03 Å [distorted AgO₁₂ cuboctahedron]", "Nb": "6 O at 1.99 Å [NbO₆ octahedron]", "O1": "2 Nb at 1.99 Å (162° apart) and 4 Ag (2 at 2.56 and 2 at 3.01 Å)", "O2": "2 Nb at 1.99 Å (156° apart) and 3 Ag (1 at 2.41, 1 at 2.76 and 1 at 2.81 Å)", "O3": "2 Nb at 1.99 Å (164° apart) and 3 Ag (1 at 2.51, 1 at 2.65 and 1 at 2.91 Å)"}, "shortest_distances_of_other_pairs_Å": {"Ag–Nb": 3.37, "Ag–Ag": 3.9, "Nb–Nb": 3.9}, "lowest_mixture_of_other_formulas": [{"formula": "Ag2Nb4O11", "space_group": "R3c", "share_of_atoms": 0.85, "formation_energy_eV_per_atom": -2.416, "structure_is_from": "the Materials Project"}, {"formula": "Ag2O", "space_group": "Pn-3m", "share_of_atoms": 0.15, "formation_energy_eV_per_atom": -0.148, "structure_is_from": "the Materials Project"}], "energy_above_that_mixture_meV_per_atom": 6}, "measured": ["Measured on AgNbO3 (phase not stated): band gap 2.86 eV.", "Measured on AgNbO3 (Pbcm): band gap 2.8 eV (polycrystal, UV-vis absorption).", "Measured on AgNbO3 (phase not stated): band gap 2.8 eV (approximate).", "Measured on AgNbO3 (perovskite type): density 6.782 g/cm³ (X-ray cell volume).", "Measured on AgNbO3 (phase not stated): density 6.8 g/cm³ (theoretical (X-ray) density).", "Measured on AgNbO3 (Pbcm): optical gap 2.8 eV (roughly, at an unstated temperature, by optical absorption, on a polycrystal).", "Measured on NbAgO3 (Pbcm): volume 12.15 Å³/atom (292 K, diffraction)."], "notes_on_the_results": {"notes": ["Through its 10 O, Ag1 shares faces with 3 Ag and 4 Nb, edges with 3 Ag and 4 Nb, and corners with 10 Ag. Through its 12 O, Ag2 shares faces with 5 Ag and 8 Nb, an edge with 1 Ag, and corners with 10 Ag. Through its 6 O, Nb shares faces with 6 Ag, edges with 2 Ag, and corners with 6 Nb (Nb–O–Nb 156 to 164°).", "The crystal lies 25 meV per atom above another structure of this formula, one built by analogy in space group C2/m. That structure has a formation energy of −2.095 eV per atom and 14.3 Å³ per atom, and is listed with 20 atoms in its primitive cell. On its own mesh of k-points, that structure's gap is 2.1 eV in r²SCAN.", "Another structure of this formula, a measured one (COD 1100916) in space group Pbcm, lies 9 meV per atom below the crystal.", "The relaxed crystal is itself among the listed phases, one from the Materials Project, and the Materials Project or the COD lists a sample in its space group.", "No moments survive from a start with parallel spins.", "The band gap is direct, at the zone-boundary point k = (0, 1, 0). Here k is in the reciprocal axes of the conventional cell."]}, "run_times": {"relaxation_and_ground_state": ["r²SCAN single point, 2 runs (20 atoms): 14 s (150 k-points) and 15 s (32 k-points, spin-polarised) on 4 vCPUs (AMD EPYC).", "r²SCAN relaxation (20 atoms, 32 k-points, 6 steps): 19 s on 4 vCPUs (AMD EPYC).", "r²SCAN single point with band energies (20 atoms, 32 k-points, bands at 67 k-points): 7 s on 16 vCPUs (AMD EPYC).", "r²SCAN single point with band energies, 2 runs (20 atoms, 32 k-points): 6 s (bands at 7 k-points) and 14 s (bands at 25 k-points) on 4 vCPUs (AMD EPYC).", "Together these used 6.4 vCPU-minutes."]}}